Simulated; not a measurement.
{"formula": "W", "space_group": "Im-3m", "property": "relaxed structure and ground state", "method": {"name": "PBE", "program": "dft", "in_general": "The crystal is relaxed with density functional theory in a plane-wave PAW code, using PBE, a GGA functional, with spin. DFT starts from a learned potential's guess (PET-MAD or PET-OMat) where that lies near the starting structure, and from the starting structure too where the guess goes far. A few collinear magnetic orders are tried wherever a moment survives, and the relaxation keeps the starting symmetry unless such an order lowers it. All this is at 0 K, for perfectly ordered crystals, without zero-point energy, spin–orbit coupling, a Hubbard U or long-range dispersion forces."}, "structure": {"cell": {"a": 3.184}, "sites": [["W", "2a", 0, 0, 0]], "relaxed_in": "PBE", "starting_structure": "a measured one from the Crystallography Open Database", "before_relaxation": {"space_group": "Im-3m", "cell": {"a": 3.165}, "sites": [["W", "2a", 0, 0, 0]]}}, "values": {"volume_Å3_per_atom": 16.13, "density_g_per_cm3": 18.92, "formation_energy_eV_per_atom": 0.0, "band_gap_eV": 0.0, "magnetic_order": "none"}, "measured": ["Measured at 298 K: a = 3.165 Å (Dubrovinsky and Saxena, Physics and Chemistry of Minerals, 1997; COD 9006486). The relaxed volume is 1.8% larger."], "notes_on_the_results": {"notes": ["Relaxed W: space group Im-3m, 1 atom in the primitive cell, 16.13 Å³ per atom, 18.92 g/cm³", "Neighbours: W has 14 W (8 at 2.76 and 6 at 3.18 Å).", "Formation energy: 0.000 eV per atom, from bcc W (space group Im-3m).", "Magnetism: no moments. No lower state came from starting with parallel spins.", "Band gap (PBE): none, so it is a metal. The density of states at the Fermi level, averaged over about 0.1 eV, is 0.44 per eV per atom."]}, "run_times": {"this_calculation": ["PBE single point, 3 runs (1 atom): from 1 s (9×9×9 k-mesh, spin-polarised) to 2 s (15×15×15 k-mesh, spin-polarised, light settings) on 4 vCPUs, summing to 4 s.", "PBE relaxation, 2 runs (1 atom): 2 s (18×18×18 k-mesh, 5 steps) and 6 s (24×24×24 k-mesh, 4 steps) on 4 vCPUs.", "PBE single point with band energies (1 atom, 14×14×14 k-mesh, bands at 413 k-points): 1 s on 4 vCPUs (AMD EPYC).", "Together these used 52 vCPU-seconds."]}}